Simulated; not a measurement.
{"formula": "Cs2KPtO2", "space_group": "Pnnm", "property": "electric field gradients and quadrupole couplings", "method": {"name": "r²SCAN+rVV10", "program": "dft", "known_error": "In our tests on 74 crystals, none a known magnet or with a U, 83 quadrupole couplings lay typically 10% from the measured ones, but small ones can be far off, and in four salts with nearly degenerate d orbitals Fe's Mössbauer splittings were mostly 1.6 to 3 times too large."}, "notes": ["The gradients are for atoms at rest. Vzz is the tensor's principal value of largest size. A coupling is the size of eQVzz/h, for the isotope's tabulated quadrupole moment Q (Stone, IAEA, INDC(NDS)-0833, 2021).", "Spin–orbit coupling is left out, which can move the gradients at and beside Pt. In our tests it moved some heavy elements' by next to nothing, and Bi's in Bi₂Se₃ by over half.", "The gradients are those of the magnetic state, whose order, uneven filling of the orbitals or slight distortion can give a site a gradient or an asymmetry that the structure's symmetry forbids. Where it makes a site's atoms differ, the largest is given. An NQR line leaves out the hyperfine field of that order, which would split it.", "The remaining notes are on the crystal's structure and ground state.", "Without a U, the gap in r²SCAN+rVV10 of a compound with moments on an open d shell can be several times too narrow.", "The magnetic orders were compared without spin–orbit coupling, which is strong on Pt, and can change which is lowest.", "r²SCAN+rVV10 can choose the wrong magnetic order, or give one to a crystal that really has none."], "caution": "The crystal's structure or ground state is in some doubt; see the notes after the results.", "values": {"sites": {"Cs": {"Vzz_1e21_V_per_m2": -13.4, "asymmetry": 0.2, "isotope": "133Cs", "quadrupole_coupling_size_MHz": 1.11, "highest_NQR_line_MHz": 0.237}, "K": {"Vzz_1e21_V_per_m2": 6.35, "asymmetry": 0.41, "Vzz_axis": "at 81° to its shortest bond (to O)", "isotope": "39K", "quadrupole_coupling_size_MHz": 9.26, "highest_NQR_line_MHz": 4.76}, "Pt": {"Vzz_1e21_V_per_m2": null}, "O": {"Vzz_1e21_V_per_m2": -7.14, "asymmetry": 0.23, "isotope": "17O", "quadrupole_coupling_size_MHz": 4.42, "highest_NQR_line_MHz": 1.31}}}, "structure": {"cell": {"a": 6.288, "b": 11.185, "c": 4.281}, "sites": [["Cs", "4g", 0.3821, 0.2458, 0], ["K", "2a", 0, 0, 0], ["Pt", "2c", 0, 0.5, 0], ["O", "4g", 0.2618, 0.5923, 0]], "relaxed_in": "r²SCAN+rVV10", "starting_structure": "a calculated one from the Alexandria database"}, "ground_state": {"method": "r²SCAN+rVV10", "program": "dft", "energy_above_hull_meV_per_atom": 55, "magnetic_order": "ferromagnetic", "kind_of_order_is_decided_in_this_method": false}, "notes_on_the_results": {"notes": ["In 10²¹ V/m², Vzz comes out as +48.9 (asymmetry 0.67) at Pt. That isn't given as a value, since it's what is left of large parts that cancel, on which our codes have disagreed.", "The remaining notes are on the crystal's structure and ground state.", "The magnetic order is undecided, since the lowest states are too close to rank with confidence.", "The gap depends on the order: in r²SCAN+rVV10 and on the same k-points, another state, with opposed spins and no net moment, has a gap that is 0.10 eV wider."]}, "run_times": {"this_property": ["r²SCAN+rVV10 single point with electric field gradients (12 atoms, 120 k-points, spin-polarised): 31 s on 16 vCPUs (Intel Xeon)."]}}